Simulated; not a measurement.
{"material": "amorphous SiO₂/largely crystalline HfO₂ with an oxide layer of 50% Ba and 50% Yb", "family": "dipole layers between amorphous silica and largely crystalline hafnia", "design": {"dopant": "Ba", "codopant": "Yb", "share": 50}, "added_cations_1e14_per_cm2": {"Ba": 3.63, "Yb": 3.63}, "method": "Learned potentials made this structure. NEP89 quenched the two films, and PET-MAD relaxed them, and then, with every mass set to 25 u, melted the middle of the stack at 5000 K, held it at 3200 K for 4.5 ps, cooled it to 1400 K in 9 ps and then to 100 K, and relaxed it. r²SCAN in VASP at 420 eV (PAW, Γ point, dipole correction) then relaxed it for up to 12 steps, towards 0.12 eV/Å. Atoms tagged 0 stayed where the potentials put them, and those tagged 2 moved as one body. A threshold shift is the vacuum step of a blank, which is the same stack with a layer of HfO₂, less this stack's. The learned potential is poor for open 4f shells, so it melted Lu in place of Yb, and only the DFT relaxation tells the two apart. There Yb is trivalent, with its 4f electrons held in the core, so their levels are left out of the gap. Our DFT code has no PAW file of Eu, Gd or Yb with 4f in the core, so VASP calculated these cells. The undoped ones are our DFT code's.", "check_against_measurements": "This method missed its check: for six elements, differences between mean shifts were 0.32 V off, where 0.25 was allowed and predicting no change gives 0.44. That supports a large change's direction, and not its size. The other quantities are unchecked. No measured shift was compared for Ba. No measured shift was compared for Yb.", "limits": "There is no silicon channel, gate metal or fixed charge, and the layer was put at the interface by hand. The potentials have no explicit long-range electrostatics. PET-MAD's energies favour large dipoles more than r²SCAN's do, so it probably exaggerates differences between layers. The slab's free faces can set its gap. The melt's height is fixed by an assumed volume for each oxide, which the added thickness mostly repeats.", "note": "This is one small glass. Its step scatters from glass to glass by 0.6 to 1.2 V, depending on the layer, so only the mean of many is a prediction. A state's shares are of its weight inside VASP's PAW spheres, and another division would give other shares.", "zero_of_the_shifts": "The blank only adds HfO₂ to HfO₂, which should shift nothing, yet its vacuum step lies 0.26 ± 0.05 V from that of the stack with no layer, for an unknown cause. So the zero of these shifts is unsure by about that much, and those from the blank were mostly more negative than the measured ones.", "threshold_shift_of_all_cells_V": {"mean": -0.922, "standard_error": 0.08, "cells": 127, "mean_from_the_stack_with_no_layer": -0.654}, "r2SCAN": {"vacuum_step_hafnia_less_silica_eV": 0.482, "slab_gap_eV": 3.385, "highest_filled_state_shares": {"O": 0.9, "Si": 0.0, "Hf": 0.04, "Ba": 0.01, "Yb": 0.05}, "lowest_empty_state_shares": {"O": 0.57, "Si": 0.36, "Hf": 0.0, "Ba": 0.03, "Yb": 0.04}, "threshold_shift_V": -2.157, "largest_force_left_eV_per_angstrom": 0.242, "dopants": {"Ba": {"effective_coordination_number": 5.12, "oxygen_bond_angstrom": 2.744, "share_of_its_oxygens_on_Si": 0.55, "share_of_its_oxygens_on_Hf": 0.55}, "Yb": {"effective_coordination_number": 5.15, "oxygen_bond_angstrom": 2.186, "share_of_its_oxygens_on_Si": 0.47, "share_of_its_oxygens_on_Hf": 0.59}}, "Si_O_Si_bridges": 43, "oxygens_on_one_Si": 11, "O_O_bonds": 0}, "structure_from_the_learned_potentials": {"cell_angstrom": [10.5, 10.5, 30.0], "elements": "O O O Si O O O Si Si Si O O O O Si O O O O O O O O O O Si Si O O O Si Si O Si O O Si O O O Si Si Si O Si O O Si O O O O O O O O Si O Si O O Si Si O Si O Si Si O Si O O O Hf O O Hf O O Hf O O O Hf O O Hf Hf Hf O O Hf Hf O O O Hf Hf O O O O O O O Hf O Hf Hf Hf O O O O O O O Hf O O Hf O O Hf O Hf O O O Hf Hf O Hf O O O O O O O O Hf Hf O Ba O Yb O Yb Ba Ba Yb O Ba O O O O O O O Yb", "tags": "100111011010110110000010100110101110001000001010011100100010110000110111221221111112122221112211212222122111121212221111221121111111212112222121111111111111111111", "positions_angstrom": [[8.342, 1.915, 13.589], [8.244, 7.063, 5.465], [1.873, 1.411, 7.284], [3.699, 4.266, 12.431], [4.842, 3.924, 13.49], [2.443, 6.406, 10.45], [1.326, 9.439, 7.553], [7.893, 8.846, 11.634], [10.178, 2.757, 9.921], [7.905, 9.722, 8.76], [9.497, 4.101, 12.514], [9.821, 8.393, 6.743], [9.399, 8.292, 11.571], [2.099, 3.842, 12.733], [4.308, 3.884, 6.673], [1.935, 0.459, 12.132], [7.808, 10.001, 12.762], [9.495, 9.501, 9.09], [7.973, 9.884, 5.549], [5.726, 4.216, 5.95], [7.394, 2.097, 5.817], [3.8, 10.243, 7.778], [0.406, 2.035, 13.078], [7.485, 3.846, 7.866], [7.551, 5.761, 9.84], [7.238, 3.66, 6.253], [0.405, 1.994, 7.033], [1.174, 2.632, 10.599], [5.669, 2.385, 10.565], [1.698, 5.361, 8.02], [2.338, 7.623, 16.851], [2.68, 9.256, 8.401], [4.103, 4.354, 10.774], [2.908, 9.906, 11.411], [9.204, 1.98, 10.992], [7.784, 0.582, 7.879], [1.443, 4.853, 6.489], [3.001, 4.612, 5.979], [4.22, 4.799, 17.175], [8.394, 4.509, 5.475], [8.338, 4.94, 8.724], [3.43, 1.327, 7.674], [1.965, 6.646, 8.959], [0.536, 7.417, 9.016], [7.257, 0.691, 13.705], [4.382, 4.26, 8.277], [9.561, 4.255, 9.662], [0.031, 8.687, 8.146], [7.431, 8.528, 7.722], [2.372, 9.654, 9.915], [5.858, 1.244, 13.052], [7.088, 0.272, 15.238], [0.649, 3.451, 6.396], [0.347, 5.81, 5.686], [7.212, 9.49, 10.209], [4.195, 2.248, 6.586], [9.213, 5.822, 6.001], [9.158, 5.789, 7.628], [4.961, 1.444, 11.732], [9.852, 1.128, 6.153], [3.617, 5.954, 12.617], [1.78, 2.2, 12.112], [8.248, 0.815, 6.325], [3.086, 7.684, 8.34], [8.273, 8.459, 6.306], [10.147, 2.132, 8.429], [2.408, 6.85, 12.036], [4.532, 3.252, 9.662], [3.798, 1.894, 9.146], [9.431, 2.5, 12.539], [2.863, 8.439, 12.13], [7.046, 7.501, 11.977], [9.025, 1.205, 22.259], [5.101, 10.042, 22.96], [9.213, 6.17, 13.885], [3.827, 2.899, 24.158], [5.3, 6.363, 22.648], [0.159, 10.276, 20.328], [9.327, 7.997, 21.771], [2.13, 4.69, 20.384], [3.308, 2.86, 15.896], [0.779, 6.296, 20.551], [1.619, 0.965, 18.166], [2.721, 7.925, 23.904], [6.72, 10.445, 18.179], [0.933, 4.575, 22.465], [5.194, 2.829, 22.618], [7.655, 1.163, 23.796], [0.263, 6.572, 22.447], [9.589, 0.203, 17.333], [5.645, 2.846, 20.527], [6.477, 0.689, 19.99], [2.481, 4.578, 23.767], [3.282, 9.88, 24.353], [8.803, 4.005, 21.954], [6.991, 6.971, 21.664], [10.362, 2.774, 22.724], [2.565, 1.253, 19.839], [5.9, 8.311, 23.449], [6.749, 6.15, 24.145], [3.687, 4.482, 22.122], [6.215, 4.548, 22.241], [7.842, 9.86, 20.695], [8.615, 9.684, 23.758], [1.026, 8.52, 22.995], [10.156, 6.347, 18.607], [9.251, 5.628, 17.036], [7.954, 9.603, 16.758], [7.454, 4.178, 20.331], [7.876, 7.784, 23.319], [1.475, 2.687, 20.895], [9.023, 2.832, 24.277], [9.164, 8.294, 18.597], [1.35, 2.908, 24.33], [1.451, 6.334, 24.209], [1.005, 0.916, 22.789], [5.182, 9.738, 20.871], [7.765, 7.999, 20.058], [0.986, 4.747, 18.584], [5.906, 7.72, 19.35], [10.112, 10.013, 22.196], [3.754, 7.952, 22.246], [6.341, 5.406, 15.752], [5.008, 3.256, 18.55], [6.038, 0.22, 24.535], [5.067, 3.882, 15.519], [4.483, 1.232, 19.016], [3.552, 2.256, 12.02], [3.73, 7.783, 17.753], [3.977, 8.202, 19.99], [2.151, 4.177, 16.952], [2.274, 8.847, 15.809], [7.787, 4.476, 23.643], [2.63, 9.642, 19.716], [6.318, 1.101, 22.231], [3.506, 6.223, 20.139], [7.873, 2.492, 19.434], [6.548, 2.915, 24.126], [9.179, 6.208, 23.655], [3.704, 1.103, 22.282], [3.906, 6.191, 24.167], [0.447, 9.803, 18.479], [2.58, 1.299, 23.928], [3.04, 3.38, 18.978], [8.892, 2.756, 17.036], [0.597, 3.774, 15.781], [0.423, 4.874, 14.021], [8.566, 5.879, 19.771], [8.908, 6.211, 11.821], [0.36, 9.057, 13.945], [4.259, 0.154, 16.655], [8.133, 6.634, 15.605], [4.448, 10.435, 11.322], [5.375, 6.912, 10.23], [2.105, 6.125, 16.193], [1.002, 6.6, 12.708], [9.113, 8.549, 15.528], [5.937, 2.645, 16.815], [1.092, 7.837, 17.943], [6.772, 7.976, 16.672], [6.21, 4.853, 18.901], [5.533, 6.503, 17.592]]}, "structure_after_r2SCAN": {"cell_angstrom": [10.5, 10.5, 30.0], "elements": "O O O Si O O O Si Si Si O O O O Si O O O O O O O O O O Si Si O O O Si Si O Si O O Si O O O Si Si Si O Si O O Si O O O O O O O O Si O Si O O Si Si O Si O Si Si O Si O O O Hf O O Hf O O Hf O O O Hf O O Hf Hf Hf O O Hf Hf O O O Hf Hf O O O O O O O Hf O Hf Hf Hf O O O O O O O Hf O O Hf O O Hf O Hf O O O Hf Hf O Hf O O O O O O O O Hf Hf O Ba O Yb O Yb Ba Ba Yb O Ba O O O O O O O Yb", "tags": "100111011010110110000010100110101110001000001010011100100010110000110111221221111112122221112211212222122111121212221111221121111111212112222121111111111111111111", "positions_angstrom": [[8.199, 2.081, 13.542], [8.244, 7.063, 5.465], [1.873, 1.411, 7.284], [3.488, 4.297, 12.399], [4.71, 3.988, 13.375], [2.431, 6.454, 10.449], [1.326, 9.439, 7.553], [7.774, 8.977, 11.658], [10.127, 2.778, 9.913], [7.905, 9.722, 8.76], [9.533, 4.218, 12.508], [9.821, 8.393, 6.743], [9.3, 8.502, 11.602], [1.921, 3.837, 12.768], [4.308, 3.884, 6.673], [1.875, 0.479, 12.125], [7.597, 10.18, 12.721], [9.495, 9.501, 9.09], [7.973, 9.884, 5.549], [5.726, 4.216, 5.95], [7.394, 2.097, 5.817], [3.8, 10.243, 7.778], [0.256, 1.952, 13.018], [7.485, 3.846, 7.866], [7.546, 5.802, 9.808], [7.238, 3.66, 6.253], [0.405, 1.994, 7.033], [1.11, 2.629, 10.583], [5.583, 2.499, 10.601], [1.698, 5.361, 8.02], [1.907, 7.852, 16.551], [2.68, 9.256, 8.401], [3.909, 4.401, 10.744], [2.862, 9.936, 11.418], [9.089, 2.099, 10.98], [7.784, 0.582, 7.879], [1.443, 4.853, 6.489], [3.001, 4.612, 5.979], [3.795, 5.111, 16.975], [8.394, 4.509, 5.475], [8.338, 4.94, 8.724], [3.43, 1.327, 7.674], [1.965, 6.646, 8.959], [0.536, 7.417, 9.016], [7.097, 0.877, 13.692], [4.382, 4.26, 8.277], [9.578, 4.286, 9.616], [0.031, 8.687, 8.146], [7.431, 8.528, 7.722], [2.36, 9.666, 9.908], [5.688, 1.404, 13.075], [6.874, 0.52, 15.221], [0.649, 3.451, 6.396], [0.347, 5.81, 5.686], [7.155, 9.543, 10.175], [4.195, 2.248, 6.586], [9.213, 5.822, 6.001], [9.158, 5.789, 7.628], [4.842, 1.54, 11.732], [9.852, 1.128, 6.153], [3.342, 5.965, 12.697], [1.654, 2.215, 12.116], [8.248, 0.815, 6.325], [3.086, 7.684, 8.34], [8.273, 8.459, 6.306], [10.147, 2.132, 8.429], [2.244, 6.93, 12.014], [4.437, 3.297, 9.677], [3.798, 1.894, 9.146], [9.345, 2.633, 12.533], [2.812, 8.47, 12.129], [6.983, 7.603, 11.995], [8.496, 1.614, 22.009], [4.572, 10.451, 22.71], [9.021, 6.292, 13.824], [3.298, 3.308, 23.908], [4.771, 6.771, 22.397], [-0.333, 10.612, 20.098], [8.811, 8.382, 21.528], [1.666, 5.106, 20.189], [3.059, 3.048, 15.864], [0.312, 6.7, 20.314], [1.112, 1.488, 18.056], [2.192, 8.334, 23.654], [6.462, 10.78, 18.03], [0.404, 4.984, 22.214], [4.665, 3.238, 22.367], [7.126, 1.571, 23.546], [-0.266, 6.98, 22.197], [9.402, 0.425, 17.014], [5.119, 3.254, 20.318], [6.028, 1.057, 19.79], [1.952, 4.987, 23.517], [2.753, 10.289, 24.102], [8.291, 4.417, 21.72], [6.469, 7.353, 21.415], [9.833, 3.182, 22.474], [2.17, 1.712, 19.64], [5.371, 8.72, 23.199], [6.22, 6.559, 23.895], [3.158, 4.891, 21.872], [5.686, 4.957, 21.99], [7.292, 10.172, 20.577], [8.086, 10.092, 23.508], [0.497, 8.929, 22.744], [9.723, 6.696, 18.374], [8.859, 5.93, 16.819], [7.742, 9.787, 16.702], [6.947, 4.592, 20.139], [7.347, 8.193, 23.069], [1.023, 3.103, 20.658], [8.494, 3.241, 24.027], [8.757, 8.664, 18.396], [0.821, 3.317, 24.08], [0.922, 6.743, 23.958], [0.476, 1.325, 22.539], [4.623, 10.159, 20.623], [7.296, 8.352, 19.835], [0.608, 5.138, 18.367], [5.406, 8.136, 19.137], [9.583, 10.421, 21.946], [3.225, 8.361, 21.996], [5.868, 5.794, 15.515], [4.614, 3.594, 18.34], [5.509, 0.628, 24.285], [4.746, 4.173, 15.387], [4.112, 1.587, 18.747], [3.41, 2.312, 11.979], [3.266, 8.024, 17.484], [3.506, 8.587, 19.757], [1.811, 4.361, 16.868], [1.939, 9.044, 15.476], [7.258, 4.885, 23.393], [2.163, 10.023, 19.291], [5.789, 1.51, 21.981], [3.058, 6.628, 19.944], [7.337, 2.868, 19.297], [6.019, 3.324, 23.876], [8.65, 6.617, 23.405], [3.175, 1.512, 22.032], [3.377, 6.599, 23.916], [0.191, 10.138, 18.311], [2.051, 1.708, 23.678], [2.645, 3.721, 18.828], [8.62, 2.934, 16.976], [0.301, 3.881, 15.711], [0.282, 5.228, 14.152], [8.106, 6.26, 19.539], [8.972, 6.354, 11.789], [0.034, 9.565, 13.878], [4.116, 0.401, 16.455], [7.721, 6.902, 15.365], [4.389, 10.505, 11.338], [5.331, 6.871, 10.349], [1.635, 6.322, 15.887], [0.748, 6.719, 12.484], [8.694, 8.796, 15.27], [5.701, 3.049, 16.665], [0.65, 8.13, 17.614], [6.453, 8.246, 16.588], [5.737, 5.238, 18.708], [5.091, 6.841, 17.397]]}, "run_times": ["melt and quench of 2 cells with the learned potential PET-MAD, 64 runs (162 atoms): 2,030 to 5,521 s each on 4 vCPUs (AMD EPYC, Intel Xeon).", "r²SCAN relaxation in VASP, 128 runs (162 atoms): 865 to 6,816 s each on 16 vCPUs (AMD EPYC, Intel Xeon).", "HSE06 single point in VASP, 4 runs (162 atoms): 1,138 to 2,024 s each on 16 vCPUs (AMD EPYC, Intel Xeon)."]}